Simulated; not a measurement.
{"series": "surface segregation, as the face changes (dopant: Al; its sublattice: cation sites; crystal: GaAs; cover: none; strain: strained by +3.0% in its plane)", "what_changes": "the face", "about": "These values are gathered from the members' own records, and the series may have further members that aren't given here. A pair of members is compared in the methods that have both. The methods disagree on it if two put it in opposite orders, each by more than any stated margin, and it's otherwise too close to tell if one is within that margin. Signs are counted likewise. A percentage is null where the mean size is within the margin. Agreement between methods doesn't show that they're right.", "quantities": [{"quantity": "the segregation energy from a deep layer to the lowest site in the outermost layer of the atoms that it replaces, with any cover left in place, in eV", "methods_and_checks": ["Plane-wave PAW DFT on slabs in the DFT code, with no zero-point terms. The structures were relaxed with r²SCAN+rVV10, and any other method is a single point on those. This sort of step missed our check against measurements. Against 6 measured segregation enthalpies on Si(001) and Ge(001), r²SCAN+rVV10 was off by 0.29 eV on average (53% of their mean size), and too low in 4. On the same structures the error was 0.30 eV (53%) in HSE06-D3(BJ), 0.26 eV (47%) in rev-vdW-DF2, 0.28 eV (51%) in RPBE. Of 9 differences over 0.3 eV between those cases, r²SCAN+rVV10 had the right sign in 8, and was off by 0.39 eV (72%) on average. The references are all one laboratory's, from growth that may not have reached equilibrium, and no compound was checked. RPBE has no dispersion term, so can put a state that dispersion binds, as it does a large adsorbed molecule, far too high. The methods' agreement is therefore also counted without it. "], "members": [{"member": "(001)-c(4×4)β", "r²SCAN+rVV10": 0.02, "HSE06-D3(BJ)": 0.03, "rev-vdW-DF2": 0.05, "RPBE": 0.06, "ωB97M-V": 0.02}, {"member": "(110)", "r²SCAN+rVV10": 0.21, "HSE06-D3(BJ)": 0.23, "rev-vdW-DF2": 0.23, "RPBE": 0.25, "ωB97M-V": 0.23}], "agreement": {"margin": 0.03, "all methods but RPBE": {"on_each_member's_sign": {"agree": 1, "disagree": 0, "too_close_to_tell": 1}, "on_each_pair's_order": {"agree": 1, "disagree": 0}}, "all methods": {"on_each_member's_sign": {"agree": 1, "disagree": 0, "too_close_to_tell": 1}, "on_each_pair's_order": {"agree": 1, "disagree": 0}}, "HSE06-D3(BJ) against r²SCAN+rVV10": {"on_each_member's_sign": {"agree": 1, "disagree": 0, "too_close_to_tell": 1}, "on_each_pair's_order": {"agree": 1, "disagree": 0}, "mean_difference": 0.015, "mean_absolute_difference_as_percent_of_the_mean_size": 13.0, "mean_absolute_difference_in_changes_between_members_as_percent_of_their_mean_size": 5.3}, "rev-vdW-DF2 against r²SCAN+rVV10": {"on_each_member's_sign": {"agree": 1, "disagree": 0, "too_close_to_tell": 1}, "on_each_pair's_order": {"agree": 1, "disagree": 0}, "mean_difference": 0.025, "mean_absolute_difference_as_percent_of_the_mean_size": 21.7, "mean_absolute_difference_in_changes_between_members_as_percent_of_their_mean_size": 5.3}, "ωB97M-V against r²SCAN+rVV10": {"on_each_member's_sign": {"agree": 1, "disagree": 0, "too_close_to_tell": 1}, "on_each_pair's_order": {"agree": 1, "disagree": 0}, "mean_difference": 0.01, "mean_absolute_difference_as_percent_of_the_mean_size": 8.7, "mean_absolute_difference_in_changes_between_members_as_percent_of_their_mean_size": 10.5}, "RPBE against r²SCAN+rVV10": {"on_each_member's_sign": {"agree": 1, "disagree": 0, "too_close_to_tell": 1}, "on_each_pair's_order": {"agree": 1, "disagree": 0}, "mean_difference": 0.04, "mean_absolute_difference_as_percent_of_the_mean_size": 34.8, "mean_absolute_difference_in_changes_between_members_as_percent_of_their_mean_size": 0.0}}}, {"quantity": "the segregation energy from a deep layer to the lowest site in the second outermost layer of the atoms that it replaces, with any cover left in place, in eV", "methods_and_checks": ["Plane-wave PAW DFT on slabs in the DFT code, with no zero-point terms. The structures were relaxed with r²SCAN+rVV10, and any other method is a single point on those. This sort of step missed our check against measurements. Against 6 measured segregation enthalpies on Si(001) and Ge(001), r²SCAN+rVV10 was off by 0.29 eV on average (53% of their mean size), and too low in 4. On the same structures the error was 0.30 eV (53%) in HSE06-D3(BJ), 0.26 eV (47%) in rev-vdW-DF2, 0.28 eV (51%) in RPBE. Of 9 differences over 0.3 eV between those cases, r²SCAN+rVV10 had the right sign in 8, and was off by 0.39 eV (72%) on average. The references are all one laboratory's, from growth that may not have reached equilibrium, and no compound was checked. RPBE has no dispersion term, so can put a state that dispersion binds, as it does a large adsorbed molecule, far too high. The methods' agreement is therefore also counted without it. "], "members": [{"member": "(001)-c(4×4)β", "r²SCAN+rVV10": -0.01, "HSE06-D3(BJ)": -0.01, "rev-vdW-DF2": 0.0, "RPBE": 0.0, "ωB97M-V": -0.02}, {"member": "(110)", "r²SCAN+rVV10": -0.03, "HSE06-D3(BJ)": -0.04, "rev-vdW-DF2": -0.01, "RPBE": -0.03, "ωB97M-V": -0.03}], "agreement": {"margin": 0.03, "all methods but RPBE": {"on_each_member's_sign": {"agree": 0, "disagree": 0, "too_close_to_tell": 2}, "on_each_pair's_order": {"agree": 0, "disagree": 0, "too_close_to_tell": 1}}, "all methods": {"on_each_member's_sign": {"agree": 0, "disagree": 0, "too_close_to_tell": 2}, "on_each_pair's_order": {"agree": 0, "disagree": 0, "too_close_to_tell": 1}}, "HSE06-D3(BJ) against r²SCAN+rVV10": {"on_each_member's_sign": {"agree": 0, "disagree": 0, "too_close_to_tell": 2}, "on_each_pair's_order": {"agree": 0, "disagree": 0, "too_close_to_tell": 1}, "mean_difference": -0.005, "mean_absolute_difference_as_percent_of_the_mean_size": null, "mean_absolute_difference_in_changes_between_members_as_percent_of_their_mean_size": null}, "rev-vdW-DF2 against r²SCAN+rVV10": {"on_each_member's_sign": {"agree": 0, "disagree": 0, "too_close_to_tell": 2}, "on_each_pair's_order": {"agree": 0, "disagree": 0, "too_close_to_tell": 1}, "mean_difference": 0.015, "mean_absolute_difference_as_percent_of_the_mean_size": null, "mean_absolute_difference_in_changes_between_members_as_percent_of_their_mean_size": null}, "ωB97M-V against r²SCAN+rVV10": {"on_each_member's_sign": {"agree": 0, "disagree": 0, "too_close_to_tell": 2}, "on_each_pair's_order": {"agree": 0, "disagree": 0, "too_close_to_tell": 1}, "mean_difference": -0.005, "mean_absolute_difference_as_percent_of_the_mean_size": null, "mean_absolute_difference_in_changes_between_members_as_percent_of_their_mean_size": null}, "RPBE against r²SCAN+rVV10": {"on_each_member's_sign": {"agree": 0, "disagree": 0, "too_close_to_tell": 2}, "on_each_pair's_order": {"agree": 0, "disagree": 0, "too_close_to_tell": 1}, "mean_difference": 0.005, "mean_absolute_difference_as_percent_of_the_mean_size": null, "mean_absolute_difference_in_changes_between_members_as_percent_of_their_mean_size": null}}}]}